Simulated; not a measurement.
{"formula": "BaLa2PtTe5", "space_group": "P4/mbm", "property": "spin–orbit splittings at the band edges", "method": {"name": "r²SCAN with spin–orbit coupling", "program": "dft", "known_error": "In our tests on 11 semiconductors with no atom heavier than tellurium, r²SCAN's split-off energies were typically 5% under the measured ones (in Carrier and Wei, arXiv:cond-mat/0403409), while its gaps are usually too narrow, and its spin splittings have had only one test against measurement (Sakano et al., arXiv:1205.3005)."}, "notes": ["The bands, and so the gap, were made self-consistent with spin–orbit coupling, with no atom moved.", "The crystal has an inversion, which with time reversal keeps every level twofold, so no band's spins are split.", "The remaining notes are on the crystal's structure and ground state.", "Without spin–orbit coupling, a narrow gap in r²SCAN+rVV10 of a compound of Sb, Te, Hg or Tl can be too wide as well as too narrow."], "structure": {"cell": {"a": 8.7, "c": 7.898}, "sites": [["Ba", "2a", 0, 0, 0], ["La", "4h", 0.157, 0.657, 0.5], ["Pt", "2d", 0, 0.5, 0], ["Te", "2b", 0, 0, 0.5], ["Te", "8k", 0.3537, 0.8537, 0.2351]], "relaxed_in": "r²SCAN+rVV10", "starting_structure": "a calculated one from the Open Quantum Materials Database"}, "values": {"r²SCAN_gap_without_the_coupling_eV": 0.47, "r²SCAN_gap_with_the_coupling_eV": 0.45, "valence_top_at": "Z", "conduction_bottom_at": "Γ", "valence_spin_splitting_meV": 0, "valence_spin_splitting_coefficient_α_eV_Å": 0, "conduction_spin_splitting_meV": 0, "conduction_spin_splitting_coefficient_α_eV_Å": 0}, "ground_state": {"method": "r²SCAN+rVV10", "program": "dft", "energy_above_hull_meV_per_atom": 110, "magnetic_order": "none"}, "notes_on_the_results": {"notes": ["Without the coupling, neither edge is a threefold level that lies clear of the other bands, so no split-off energy is given."]}, "run_times": {"this_property": ["r²SCAN single point, 2 runs (18 atoms): 10 s (3×3×3 k-mesh) and 17 s (72 k-points) on 4 vCPUs (AMD EPYC).", "r²SCAN single point with band energies (18 atoms, 36 k-points, bands at 43 k-points): 12 s on 16 vCPUs (AMD EPYC).", "r²SCAN single point with band energies (18 atoms, 36 k-points, bands at 13 k-points): 18 s on 4 vCPUs (AMD EPYC).", "r²SCAN+SOC single point with band energies (18 atoms, 36 k-points, with a search for the band edges over many further k-points): 21 s on 16 vCPUs (AMD EPYC).", "Together these used 12 vCPU-minutes."]}}